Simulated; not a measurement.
{"formula": "MgNiFe4O8", "space_group": "R3m", "property": "magnetic ground state among collinear orders", "method": {"name": "r²SCAN+U (U = 2.4 eV on Ni and 2.5 eV on Fe)", "program": "dft", "known_error": "On oxides and halides with a U in our tests, it told rightly whether a magnet has a net moment or is an antiferromagnet in 158 of 184, missed measured ordered moments by 0.3 μB on average, and gave an order to 10 of 11 that really have none. Its competing phases and elements may have used any of our builds. Put on one zero, their energies agreed within 0.13 meV per atom in nine of ten, but about one magnetic run in fifty ended in another state."}, "notes": ["The moments are spins alone, and a site's is that within a sphere whose radius is about 0.4 of its atom's shortest bond.", "A label such as Fe1 counts that element's sites, in the structure's order.", "In our tests on oxides, the gap in r²SCAN with a U missed measured ones by 0.5 eV on average, and was about as often too wide as too narrow."], "caution": "Some of these results are doubtful; see the notes after them.", "structure": {"cell": {"a": 5.962, "c": 14.508}, "sites": [["Mg", "3a", 0, 0, 0], ["Ni", "3a", 0, 0, 0.376], ["Fe", "3a", 0, 0, 0.7546], ["Fe", "9b", 0.1641, 0.8359, 0.2114], ["O", "3a", 0, 0, 0.1354], ["O", "3a", 0, 0, 0.6218], ["O", "9b", 0.1596, 0.8404, 0.4646], ["O", "9b", 0.178, 0.822, 0.9545]], "relaxed_in": "r²SCAN+U (U = 2.4 eV on Ni and 2.5 eV on Fe)", "starting_structure": "a calculated one from the Materials Project"}, "values": {"magnetic_order": "ferrimagnetic", "kind_of_order_is_decided_in_this_method": true, "net_moment_μB_per_formula_unit": 12.0, "magnetisation_T": 0.94, "site_moments_μB": {"Ni": 1.67, "Fe1": -3.76, "Fe2": 3.97, "O1": 0.33, "O2": 0.11, "O3": 0.05, "O4": 0.29}, "list_of_orders": [{"order": "the ground state's order (spins opposed in none of the Fe2–Ni pairs at 2.93 Å, none at 3.03 Å and all of the Fe1–Fe2 pairs at 3.49 Å)", "energy_meV_per_magnetic_atom": -117}, {"order": "spins opposed in all of the Fe2–Ni pairs at 2.93 Å, all at 3.03 Å and all of the Fe1–Fe2 pairs at 3.49 Å", "energy_meV_per_magnetic_atom": -92}, {"order": "spins opposed in all of the Fe2–Ni pairs at 2.93 Å, none at 3.03 Å and all of the Fe1–Fe2 pairs at 3.49 Å", "energy_meV_per_magnetic_atom": -91}, {"order": "Fe opposed to Ni (spins opposed in all of the Fe2–Ni pairs at 2.93 Å, all at 3.03 Å and none of the Fe1–Fe2 pairs at 3.49 Å)", "energy_meV_per_magnetic_atom": -14.0}, {"order": "parallel spins", "energy_meV_per_magnetic_atom": 0}]}, "measured": ["Measured on MgFe4NiO8 (alloy, Fd-3m): saturation moment per atom 0.2132 μB (nanostructure, 5 K, SQUID saturation magnetization)."], "ground_state": {"method": "r²SCAN+U", "program": "dft", "energy_above_hull_meV_per_atom": 32}, "notes_on_the_results": {"notes": ["By their coarse meshes of k-points, the list's energies can be several meV off.", "Another structure of this formula, one from the Materials Project in space group C2/m, lies 32 meV per atom below the crystal.", "Spins are parallel out to 3.03 Å, and opposed in all of the Fe1–Fe2 pairs at 3.48 Å and in all of the Fe1–Ni pairs at 3.50 Å.", "This is the lowest state found from 14 collinear starts. The list's distances and energies, per Ni or Fe atom, are from rougher runs with fewer k-points, on the structure relaxed from parallel spins. With the two compared states relaxed and with the full k-points, this state lies 121 meV per Ni or Fe atom below parallel spins. The list leaves out further states, from −78 up."]}}